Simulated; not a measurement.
{"formula": "Ba3SnTeS4", "space_group": "Cmcm", "property": "point defect", "of": {"defect": "N on S's site", "site": ["S", "8f", 0, 0.1068, 0.5475]}, "method": {"name": "r²SCAN+rVV10 supercell at one k-point, searched from several starting structures in PBEsol, corrected for its size, and set against HSE06's band edges", "program": "VASP 6.6.1, with our DFT code for the band edges and the permittivity, and pydefect 0.10.1 for the correction", "known_error": "Twenty-four acceptors' levels were 0.26 eV from measured ones on average, and mostly too deep; formation energies were 0.5 eV off for Schottky and Frenkel pairs, nearly all in halides, and a like calculation of neutral oxygen vacancies was 0.8 eV off."}, "notes": ["Only the nearest neighbours are listed, so longer bonds may be left out.", "The remaining notes are on the crystal's structure and ground state.", "The gap in r²SCAN+rVV10 is typically 20 to 30% too narrow, by our tests.", "With spin–orbit coupling a gap in r²SCAN+rVV10 is usually too narrow, so it needn't be nearer the real one than the gap without."], "caution": "Some of these results are doubtful; see the notes after them.", "structure": {"cell": {"a": 6.968, "b": 16.442, "c": 9.795}, "sites": [["Ba", "4c", 0, 0.0498, 0.25], ["Ba", "8f", 0, 0.3456, 0.0164], ["Sn", "4c", 0, 0.8162, 0.25], ["Te", "4c", 0, 0.504, 0.25], ["S", "8f", 0, 0.1068, 0.5475], ["S", "8g", 0.2264, 0.2313, 0.25]], "relaxed_in": "r²SCAN+rVV10", "starting_structure": "a calculated one from the Open Quantum Materials Database"}, "values": {"stable_charges": null, "transition_levels": null, "formation_energy_with_fermi_level_at_valence_band_top_eV": null, "formation_energy_with_fermi_level_in_mid_gap_eV": null}, "ground_state": {"method": "r²SCAN+rVV10", "program": "our DFT code", "energy_above_hull_meV_per_atom": 10, "magnetic_order": "none"}, "notes_on_the_results": {"notes": ["Charges from +1 to −1 were calculated, in a supercell of 54 atoms whose images lie 9.8 Å apart. There, at one mean-value k-point, away from Γ, VASP relaxed nine defect structures with PBEsol, and then, with r²SCAN+rVV10, the best at each charge that the defect held. A relaxation stops, often at its first step in the second functional, once it is predicted to gain under 4 meV more in the first or 8 meV in the second, and that gain is counted. One that runs out of steps may have up to 50 meV left. The size correction (after Kumagai and Oba) uses a static permittivity of 13 to 27 by axis. Of two sites it is on the one that is lowest at a charge of −1, by 0.30 eV in PBEsol. Its other charges were started only there, and on another site its levels may differ.", "The band edges are HSE06's, by our DFT code, 2.8 eV apart. Aligned by the mean electrostatic potential, HSE06's valence-band top lies 0.31 eV below r²SCAN+rVV10's, and its conduction-band bottom 0.21 eV above r²SCAN+rVV10's, whose gap is 2.23 eV with the supercell's settings. These values leave out spin–orbit coupling, which narrows the ground state's gap by 0.13 eV. Unless it is said below, a deep level stays put while those edges move, so its depth changes by that edge's shift.", "The defect's levels aren't settled, since at a charge of +1 the whole cell rearranged. Started from the same rearrangement, the perfect supercell gains nothing that matters in PBEsol, so the rearrangement is the defect's own, and reaches too far for this cell.", "The study goes on without counting those runs of the defect, so none of the numbers below is settled. That leaves no calculated state at a charge of +1, though one there may be stable. It may lie far lower, so any formation energy below may be far too high, and any charge beyond those that were calculated is a guess. As the Fermi level rises through the gap, the defect's charge goes from 0 to −1. (0/−1) lies 0.86 eV above the valence-band top and 1.90 eV below the conduction-band bottom. A missing state could only deepen the acceptor level.", "At a charge of −1, it has 1 Sn at 1.98 Å and 3 Ba at 2.70 to 2.82 Å, where S had 1 Sn at 2.35 Å and 2 Ba at 3.06 to 3.25 Å, and lies 0.6 Å off the site. At a charge of 0, with one unpaired electron and 76% of the atoms' spin on one N, it has 1 Sn at 2.05 Å and 2 Ba at 2.85 to 2.92 Å, where S had 1 Sn at 2.35 Å and 2 Ba at 3.06 to 3.25 Å, and lies 0.8 Å off the site.", "Formation energy, not settled: 2.99 eV with the Fermi level in mid-gap (3.51 eV at the valence-band top and 1.61 eV at the conduction-band bottom), under the conditions of growth that favour the defect most, with chemical potentials, counted from the elements at 0 K, of −1.03 eV for N and −0.95 eV for S, in equilibrium with N₂ gas at 1000 K and 1 bar, solid BaS from the Materials Project, solid Ba₇Sn₃S₁₃ from the Materials Project and solid BaSnS₂ from the Materials Project. These energies put the crystal 10 meV per atom above its competing phases of other formulas, which is within the functional's error, so it is taken as level with them, which narrows the chemical potentials' range or fixes them.", "At a charge of 0 the defect can capture an electron from the conduction-band bottom, which frees 1.90 eV. Its luminescence isn't settled, since its levels aren't, so these numbers are only for information. The atoms then move, by 7.8 amu^½ Å in mass-weighted distance, and give 0.86 eV to phonons, so the emission peaks at 1.04 eV. Of that relaxation, 0.22 eV is the correction for the cell's size, mostly for the ions' polarisation beyond it. The motion and its forces are only those within the cell. By the forces that set off that motion, the phonons' mean energy is 24 meV, and so the Huang–Rhys factor is 36. That makes the band 0.34 eV wide at half its height in the cold, and 0.51 eV at 300 K. The two states' parabolas cross 0.31 eV up, which is the classical barrier to capture without light. Any error in HSE06's gap passes into these energies.", "At a charge of +1 at least one starting structure didn't settle, or rearranged the whole cell, and is left out.", "These further numbers aren't settled. A state at a charge of +1 isn't counted, since the whole cell rearranged. If it is counted, then by r²SCAN+rVV10's own states, at +1, 0 and −1, (+1/−1) lies 1.02 eV above the valence-band top."]}, "run_times": {"this_property": ["Our DFT code, r²SCAN single point, 2 runs (18 atoms): 21 s (72 k-points) and 22 s (24 k-points) on 4 vCPUs (AMD EPYC).", "Our DFT code, r²SCAN single point with band energies (18 atoms, 24 k-points, bands at 49 k-points): 18 s on 16 vCPUs (AMD EPYC).", "Our DFT code, r²SCAN single point with band energies (18 atoms, 24 k-points, bands at 8 k-points): 21 s on 4 vCPUs (AMD EPYC).", "Our DFT code, HSE06 single point (18 atoms, 32 k-points): 1.9 min on 32 vCPUs (Intel Xeon).", "Our DFT code, r²SCAN single point with band energies (18 atoms, 45 k-points, bands at 4 k-points): 22 s on 4 vCPUs (Intel Xeon).", "Our DFT code, r²SCAN DFPT Γ-point phonons, permittivity and Born charges with their ground state (18 atoms, 36 k-points, further k-points of its own for the field's response): 56 s on 16 vCPUs (AMD EPYC).", "Our DFT code, r²SCAN DFPT Γ-point phonons with their ground state (18 atoms, 120 k-points): 73 s on 16 vCPUs (AMD EPYC).", "pydefect, finite-size charge corrections, 11 runs: 2 to 4 s each on 4 vCPUs (AMD EPYC), summing to 32 s.", "Its runs, timed or not, include those on the perfect crystal, and any on an element, but not those behind its hull of competing phases."]}}